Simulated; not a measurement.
{"formula": "RuPd2Al3", "space_group": "P4/mmm", "property": "optical response and colour of a metal", "method": {"name": "r²SCAN", "program": "dft", "known_error": "In our tests on 21 metals, its reflectance near 633 nm missed the measured one by 4 percentage points in the median, but by 19 to 28 in copper, TiN and AuAl₂, and in an earlier test by 38 in VN."}, "notes": ["The spectrum is that of independent particles, without local fields or spin–orbit coupling. The free electrons' damping isn't calculated, but taken as 0.1 eV. The transitions between bands are smeared by 0.1 eV, and their lifetimes, which would smooth peaks and dips, are left out.", "A reflectance is a flat surface's at normal incidence, and the colour is that of its mirror reflection in daylight. They and ε are means over polarisations. The film is free-standing and has that mean ε, and the sunlight is AM1.5G. The sphere is far smaller than the wavelength, and a value for a range is a mean over photon energy.", "The lowest plasmon is taken as the first energy at which ε₁ rises through zero with an ε₂ under 2, or under 5 if that zero is sharp. The strongest peak of energy loss can lie far higher. Over 8 eV ε₁ often grazes zero, so the plasmon can be many eV wide, and another zero could have counted. Its energy hasn't been tested against measurement."], "structure": {"cell": {"a": 3.067, "c": 8.814}, "sites": [["Ru", "1a", 0, 0, 0], ["Pd", "2g", 0, 0, 0.3357], ["Al", "1d", 0.5, 0.5, 0.5], ["Al", "2h", 0.5, 0.5, 0.1556]], "relaxed_in": "r²SCAN", "starting_structure": "a calculated one from the Alexandria database"}, "values": {"unscreened_plasma_energy_of_free_electrons_eV": 5.73, "least_unscreened_plasma_energy_over_polarisations_eV": 3.97, "polarisation_of_plasmon_and_onset": "across c", "lowest_plasmon_eV": 19.49, "interband_onset_eV": null, "reflectance_percent": {"450 nm": 37, "550 nm": 53, "633 nm": 57, "650 nm": 56}, "permittivity_at_633_nm": {"ε1": -5.0, "ε2": 15}, "interband_ε2": {"0.5 eV": 41, "0.75 eV": 16, "1 eV": 14, "1.25 eV": 17, "1.5 eV": 15, "2 eV": 14, "3 eV": 6.4, "5 eV": 6.4}, "plasmonic_quality_−ε1/ε2_at_633_nm": 0.33, "colour_CIELAB": {"L*": 78, "a*": -2, "b*": 16, "C*": 16}, "sunlight_absorbed_by_an_opaque_piece_percent": 41, "daylight_through_a_10_nm_film_percent": 37, "width_of_hyperbolic_range_eV": 0.0, "absorption_of_a_small_sphere_in_water_um2_per_um3": {"400 to 700 nm": 25, "700 to 1350 nm": 7.1}, "mean_interband_ε2_from_800_to_2500_nm": 18}, "ground_state": {"method": "r²SCAN", "program": "dft", "energy_above_hull_meV_per_atom": 28, "magnetic_order": "none"}, "notes_on_the_results": {"notes": ["The free electrons' plasma energy is 5.73 eV (6.4 across c and 4.0 along c). The plasmon is given for light polarised across c, where the crystal conducts best. That polarisation's ε₁ first rises through zero at 3.04 eV, but with an ε₂ of 6.3 that is too damped to count as a plasmon. The lowest zero that is sharp, or has little loss, is the plasmon at 19.49 eV.", "Up to 8 eV, the mean ε₂ of the transitions between bands has local peaks of 17 at 1.2 eV, 10 at 3.8 eV and 8.1 at 7.0 eV. For light polarised across c, the ε₂ of the transitions between bands is already over 1 at 0.3 eV, the lowest energy that is looked at, so no onset is given. A clear window, in which it stays under 1 just above the plasmon, is looked for only where the plasmon lies under 5 eV.", "At 633 nm, depending on the polarisation, it reflects 59% across c and 52% along c, a contrast of 7 points.", "Between 0.5 and 5 eV, a small sphere of it in water absorbs with its most prominent peak at 2.62 eV, where its cross-section for each volume is 34 μm² per μm³ and ε is −2.6 + 7.2i for the polarisation that absorbs most. By 5 eV that cross-section has risen further, to 51. The sphere's plasmon needs ε₁ near −3.5 and a small ε₂.", "From 2.22 eV to 3.04 eV, ε₁ is negative for one polarisation and positive for another, and that is the widest of several such stretches. But to count as hyperbolic it has to be larger in size than ε₂ in both, and no such range is 0.05 eV wide. Within that stretch it comes nearest at 2.63 eV, where ε is −2.5 + 7.2i across c and 2.3 + 6.7i along c."]}, "run_times": {"this_property": ["r²SCAN single point with independent-particle optics (6 atoms, 726 k-points, 363-point k-mesh for the optics, 74 bands, k·p interpolation between the k-points): 38 s on 4 vCPUs (AMD EPYC)."]}}